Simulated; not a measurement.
{"formula": "Ba2SnSe2S2", "space_group": "P2_1/m", "property": "Seebeck coefficient against doping and temperature", "of": {"carriers": "electrons"}, "method": {"name": "Boltzmann equation at a constant relaxation time, on HSE06's bands with spin–orbit coupling, as our own script fitted them to its levels and r²SCAN's", "program": "The DFT code and BoltzTraP2 26.3.1", "known_error": "In our only tests with gaps over 1 eV in r²SCAN, on three oxides and TiCoSb, whose gaps reach 2.2 eV, it fell short of all 14 measured coefficients, typically by a third. Our checks add no k-points between the lines that a note describes, so a value can occasionally be off by several times what they show, above all where many bands cross near an edge, as in a supercell."}, "notes": ["Each mass is that of one parabolic band with as many electrons and the same conductivity or Seebeck coefficient.", "The values without an axis are for grains of all orientations side by side. In so low a symmetry the axes are the conductivity's principal ones, which are found anew at each doping and temperature.", "While one sign of carrier conducts, the coefficient depends on how the relaxation time changes with energy, and not on its length. The second set of values has scattering in proportion to the density of states, which in doped crystals missed measurements by more, nearly always falling short, and sometimes had the wrong sign.", "Doping only moves the Fermi level in the static crystal's bands, which is crude at 10²¹ per cm³. Phonon drag and polarons are left out, and whether the crystal can be so doped or so heated isn't calculated.", "The remaining notes are on the crystal's structure and ground state.", "The gap in r²SCAN+rVV10 is typically 20 to 30% too narrow, by our tests."], "values": {"net_doping_per_cm3": [1e+18, 1e+19, 1e+20, 1e+21], "seebeck_coefficient_microvolt_per_K": {"300 K": [-391, -204, -82, -41], "600 K": [-515, -322, -166, -77], "900 K": [-605, -409, -232, -103]}, "seebeck_coefficient_with_scattering_by_density_of_states_microvolt_per_K": {"300 K": [-330, -144, -12, -12], "600 K": [-423, -229, -62, -19], "900 K": [-492, -296, -116, -26]}, "seebeck_coefficient_by_axis_microvolt_per_K": {"best conducting": {"300 K": [-396, -210, -93, -43], "600 K": [-533, -341, -185, -80], "900 K": [-626, -430, -250, -105]}, "second": {"300 K": [-392, -205, -78, -19], "600 K": [-505, -311, -146, -45], "900 K": [-579, -383, -201, -74]}, "third": {"300 K": [-371, -182, -35, -99], "600 K": [-468, -273, -114, -141], "900 K": [-571, -376, -214, -158]}}, "conductivity_over_relaxation_time_1e18_per_ohm_m_s": {"300 K": [0.062, 0.6, 4.7, 27], "600 K": [0.049, 0.48, 4.0, 26], "900 K": [0.038, 0.38, 3.5, 24]}, "conductivity_over_relaxation_time_by_axis_1e18_per_ohm_m_s": {"best conducting": {"300 K": [0.09, 0.88, 7.5, 58], "600 K": [0.077, 0.76, 7.0, 55], "900 K": [0.067, 0.67, 6.3, 51]}, "second": {"300 K": [0.066, 0.64, 5.0, 18], "600 K": [0.051, 0.5, 4.1, 17], "900 K": [0.037, 0.36, 3.1, 16]}, "third": {"300 K": [0.03, 0.28, 1.5, 4.9], "600 K": [0.018, 0.17, 1.1, 6.0], "900 K": [0.012, 0.11, 0.9, 6.5]}}, "fermi_level_above_the_conduction_band_bottom_eV": {"300 K": [-0.05, 0.02, 0.14, 0.35], "600 K": [-0.17, -0.05, 0.1, 0.34], "900 K": [-0.33, -0.15, 0.05, 0.32]}, "conductivity_mass_in_electron_masses": {"300 K": [0.45, 0.47, 0.61, 1.0], "600 K": [0.58, 0.59, 0.7, 1.1], "900 K": [0.73, 0.74, 0.82, 1.2]}, "seebeck_mass_in_electron_masses": {"300 K": [0.45, 0.46, 0.61, 1.4], "600 K": [0.59, 0.61, 0.76, 1.3], "900 K": [0.79, 0.8, 0.91, 1.2]}, "highest_power_factor_over_relaxation_time_1e10_W_per_m_K2_s": {"300 K": 4.7, "600 K": 16, "900 K": 27}, "doping_at_that_power_factor_per_cm3": {"300 K": 6e+20, "600 K": 7e+20, "900 K": 6e+20}, "seebeck_coefficient_at_that_power_factor_microvolt_per_K": {"300 K": -51, "600 K": -91, "900 K": -127}, "with_a_coefficient_of_at_least_100_microvolt_per_K": {"highest_power_factor_over_relaxation_time_1e10_W_per_m_K2_s": {"300 K": 2.9, "600 K": 16}, "doping_at_that_power_factor_per_cm3": {"300 K": 6e+19, "600 K": 5e+20}, "seebeck_coefficient_at_that_power_factor_microvolt_per_K": {"300 K": -101, "600 K": -100}}, "gap_of_these_bands_eV": 2.57}, "structure": {"cell": {"a": 7.283, "b": 6.977, "c": 8.894, "beta": 108.18}, "sites": [["Ba", "2e", 0.2187, 0.25, 0.0555], ["Ba", "2e", 0.2428, 0.25, 0.5591], ["Sn", "2e", 0.7717, 0.25, 0.197], ["Se", "2e", 0.587, 0.25, 0.3917], ["Se", "2e", 0.5947, 0.25, 0.906], ["S", "4f", 0.0025, 0.0096, 0.7434]], "relaxed_in": "r²SCAN+rVV10", "starting_structure": "a guess, made by putting other elements into another crystal's structure, and relaxing or resizing it with learned potentials"}, "ground_state": {"method": "r²SCAN+rVV10", "program": "dft", "energy_above_hull_meV_per_atom": 0, "magnetic_order": "none"}, "notes_on_the_results": {"notes": ["The bands are r²SCAN's, corrected by a fit to HSE06's own levels at 36 k-points. Near the edges the fit misses a point that is left out of it by about 2 meV, on average.", "The bands have a gap of 2.57 eV, against a gap of 2.07 eV in r²SCAN with spin–orbit coupling.", "Within 0.3 eV of their bottom, the conduction bands have minima at Γ (one valley).", "The sums count the calculated bands' states within 1.2 eV of the band edges, with BoltzTraP2's limit on the Fermi function's argument (fd._FD_XMAX) set to 60. For the second set, our script finds the mean squared velocity at each energy in bins of 0.005 meV, on up to eight randomly shifted k-meshes.", "BoltzTraP2 interpolated the bands from 593 k-points that symmetry leaves distinct, and misses further points near the edges by about 1 meV. The crystal's lattice planes lie up to 8.4 Å apart, so each k-point near a band edge was put on a line of 12 across the zone, at right angles to those planes. As a check, the sums were repeated with lines of half as many, and with a Fourier series that is smoother from one line to the next, each time with other random shifts. That changes the given tables of Seebeck coefficients and conductivities by 1% or less, with a coefficient's size taken as at least 86 μV/K and at most 500.", "The highest power factor is sought among the dopings of 10¹⁷ to 10²¹ per cm³ that give the coefficient the carriers' own sign, and leave the Fermi level within 0.5 eV of the gap. At 300 and 600 K its coefficient is under 100 μV/K in size, so the carriers' own conduction of heat would leave a poor thermoelectric."]}, "run_times": {"this_property": ["r²SCAN single point (14 atoms, 24 k-points): 14 s on 4 vCPUs (AMD EPYC).", "r²SCAN single point (14 atoms, 96 k-points): 12 s on 16 vCPUs (AMD EPYC).", "r²SCAN single point with band energies (14 atoms, 24 k-points, bands at 73 k-points): 17 s on 16 vCPUs (AMD EPYC).", "r²SCAN single point with band energies (14 atoms, 24 k-points, bands at 11 k-points): 21 s on 4 vCPUs (AMD EPYC).", "r²SCAN+SOC single point with band energies, 6 runs (14 atoms, 24 k-points): from 10 s (bands at 6 k-points) to 85 s (bands at 65 k-points) on 16 vCPUs, summing to 4.4 min.", "Gaussian-process model of a hybrid's correction to the bands, 3 runs: 2 s each on 4 vCPUs (Intel Xeon), summing to 6 s.", "HSE06+SOC single point with band energies, 3 runs (14 atoms, 12 k-points, light settings): from 64 s (bands at 9 k-points) to 84 s (bands at 12 k-points) on 32 vCPUs (AMD EPYC), summing to 3.5 min.", "r²SCAN+SOC single point with band energies, 4 runs (14 atoms, 24 k-points, bands at 98 k-points): 97 s to 4.6 min each on 16 vCPUs (Intel Xeon), summing to 11 min.", "BoltzTraP2, band interpolation and Boltzmann transport, 3 runs (14 atoms, 11 bands): from 11 s (425 irreducible k-points) to 14 s (593 irreducible k-points) on 4 vCPUs (Intel Xeon), summing to 38 s.", "BoltzTraP2, band interpolation and search for valleys (14 atoms, 11 bands, 207 irreducible k-points): 3 s on 4 vCPUs (Intel Xeon).", "Together these used 6.1 vCPU-hours."]}}